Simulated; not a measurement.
{"what": "The passage of one Ta atom through monolayer GaS with one S vacancy in the upper face.", "series": ["Metals through monolayer GaS with one S vacancy in the upper face (the metal changes)", "Ta through openings in monolayer GaS (the opening changes)", "Ta through sheets with one chalcogen vacancy in the upper face (the sheet changes)"], "method": "Plane-wave PAW DFT in our DFT code, with a smooth cutoff about 360 eV, Gaussian smearing of 0.01 eV, a dipole correction and a search for lower electronic states at each minimum and top. Structures, and every value that names no other method, are from r²SCAN+rVV10 on Γ alone, at its own lattice constant. The values of HSE06+rVV10, rev-vdW-DF2, RPBE are single points at those structures, and not their own minima or saddles. HSE06's rVV10 has our DFT code's own fitted damping. RPBE has no dispersion. Each value under energies includes the change that r²SCAN+rVV10 gave on a Γ-centred 3×3 k-mesh. The periodic cell is neutral, with one guest, and the sheet free-standing, with no substrate, metal film or field. Energies are static, with no zero-point or thermal terms, and with collinear spin and no spin–orbit coupling.", "search": "The learned potential PET-MAD-S 1.6 proposed the structures: it dropped the atom on up to ten spots of each face (or of one, where they're alike) and put it at 16 random places in the sheet, all within 2.7 Å of the defect's middle, and relaxed 9 ways through, of which 3 had their minima relaxed in DFT. The minima and tops given here were then relaxed in r²SCAN+rVV10, with every atom free and the cell fixed, the tops by a climbing elastic band. The atom was also dropped into the widest channel, and straight over the potential's best landing, in r²SCAN+rVV10 itself. The path is the lowest over all those hops, which may be joined through copies by symmetry. Hops that looked far lower than the highest weren't climbed. No path was tried on which the atom stays behind in place of one of the sheet's, so a lower route may exist.", "lab_check": "The barriers are unchecked, as we found no measured one for a metal's passage through a known opening. Against related measurements, mostly on supported sheets or bulk crystals, r²SCAN+rVV10 missed two of our marks. Taking a top under the free atom's energy plus 0.3 eV as passable, it gave 4 of 5 reported outcomes (3 of them inferred with DFT's help), but not the only one that was blocked, Au at bilayer silica. For K on graphene it gave a binding 46% (0.46 eV) stronger, and a height just over 7% lower, than those on graphite, against marks of 25% and 7%. It met our marks on 6 bond lengths in graphene's holes (1.2% off on average; 4 are EXAFS fits of N-doped carbon powders) and on adatoms' sites and magnetism (5 of 6 right, but not Co's site).", "known_errors": "The search can miss a lower path or minimum. A second one, with other random starts and twice the effort, moved 5 of 58 random cases' barriers by over 0.1 eV: one down by 0.4 eV (53%), and four up by 8 to 14%. Another learned potential led DFT to a barrier over 0.1 eV lower in 2 of 27 (by 4 to 5%), and to such a deeper minimum in 1 of 28 (by 7% of its binding). Cells about twice as large moved 10 barriers by 0.05 eV on average (1.5% of their mean, but 45% of the smallest), and their binding energies by up to 7%, though the cases that depend most on the k-mesh weren't among them. In 4 cases VASP, on the same structures, differed by up to 0.02 eV in the barrier (at most 8%) and up to 0.13 eV in the binding energy (29% of that one).", "definitions": "A minimum counts if the guest has pulled none of the sheet's atoms from its place and lies within 3.5 Å of the defect's axis, or else only where no other was found. A landing is the lowest such one that an atom dropped from that side relaxed into, which can lie within the sheet, or at which the proposed paths stopped at over 2.8 Å from the middle on that side, if the way from there has the same top. A barrier is the path's top over that landing, so it leaves out the energy to get away again afterwards. The binding energy is the free atom's and the empty sheet's, less that of the deepest minimum that counts, which needn't lie on the path. A height is over the sheet's middle plane, as that lies about the atom. The solid metal is bcc Ta. An atom is out of its place if it has lost over half of its bonds or, except at a landing, if the guest has taken its site. Such exchanges weren't searched for, and can lie much deeper.", "doubts": ["Some of these results are doubtful; see the notes after them."], "empty_sheet": {"cell": "Ga32S31", "unstrained_lattice_constant_A": 3.577, "faces_are_alike": false, "widest_straight_channel_radius_to_the_nuclei_A": 1.96, "cell_moment_muB": {"r²SCAN+rVV10": 0.0, "HSE06+rVV10": 0.0, "rev-vdW-DF2": 0.0, "RPBE": 0.0}, "highest_filled_and_lowest_empty_level_from_the_upper_vacuum_eV": {"r²SCAN+rVV10": [-6.12, -4.05], "HSE06+rVV10": [-6.36, -3.89]}, "about": "This is the lowest form that was found from starts near the plain cut. One whose atoms have hopped to other sites could be lower.", "largest_move_as_the_opening_relaxed_A": 0.27}, "free_atom_moment_muB": {"r²SCAN+rVV10": 3.0, "HSE06+rVV10": 3.0, "rev-vdW-DF2": 3.0, "RPBE": 3.0}, "outcome": "A trap lies on the path, out of which the atom has to climb about 4.0 eV in r²SCAN+rVV10, more than the barrier from above. On the way from below the atom meets a trap, out of which it has to climb about 2.6 eV in r²SCAN+rVV10, more than the barrier from that side. A negative barrier means that those single points put the top's structure under the landing's, so that they show no barrier at that structure. In r²SCAN+rVV10 the cell's moment is 1 μB at the upper landing and 3 at the top, so the barrier assumes that the spin changes freely on the way.", "energies": {"barrier_from_above_eV": {"r²SCAN+rVV10": 2.51, "HSE06+rVV10": 2.55, "rev-vdW-DF2": 2.46, "RPBE": 2.29}, "barrier_from_below_eV": {"r²SCAN+rVV10": -0.02, "HSE06+rVV10": 0.0, "rev-vdW-DF2": -0.1, "RPBE": -0.07}, "binding_energy_eV": {"r²SCAN+rVV10": 6.35, "HSE06+rVV10": 6.36, "rev-vdW-DF2": 6.19, "RPBE": 5.42}, "top_over_the_free_atom_eV": {"r²SCAN+rVV10": -2.31, "HSE06+rVV10": -2.17, "rev-vdW-DF2": -2.25, "RPBE": -1.64}, "top_over_the_deepest_minimum_eV": {"r²SCAN+rVV10": 4.04, "HSE06+rVV10": 4.19, "rev-vdW-DF2": 3.94, "RPBE": 3.78}, "deepest_minimum_over_the_solid_metal_eV": {"r²SCAN+rVV10": 1.95}, "top_over_the_solid_metal_eV": {"r²SCAN+rVV10": 5.99}, "deepest_minimum_over_an_adatom_on_the_perfect_sheet_eV": {"r²SCAN+rVV10": -3.61, "HSE06+rVV10": -3.61, "rev-vdW-DF2": -3.0, "RPBE": -3.05}, "top_over_an_adatom_on_the_perfect_sheet_eV": {"r²SCAN+rVV10": 0.43, "HSE06+rVV10": 0.58, "rev-vdW-DF2": 0.94, "RPBE": 0.73}}, "agreement": {"barrier_from_above": "The 4 functionals span 0.26 eV (10% of r²SCAN+rVV10's value), and agree on the sign.", "binding_energy": "The 4 functionals span 0.94 eV (15% of r²SCAN+rVV10's value), and agree on the sign.", "top_over_the_free_atom": "The 4 functionals span 0.67 eV (29% of r²SCAN+rVV10's value), and agree on the sign."}, "landing_from_above": {"height_A": 2.74, "nearest_neighbours_A": {"Ga": [2.52, 2.52, 2.83], "S": [2.54, 2.54]}, "guest_hirshfeld_moment_muB": 0.88, "guest_bader_charge_e": 0.95, "largest_move_of_a_sheet_atom_A": 0.46, "cell_moment_muB": {"r²SCAN+rVV10": 1.0, "HSE06+rVV10": 1.0, "rev-vdW-DF2": 1.0, "RPBE": 1.0}, "highest_filled_and_lowest_empty_level_from_the_upper_vacuum_eV": {"r²SCAN+rVV10": [-5.43, -4.07], "HSE06+rVV10": [-5.7, -3.79]}}, "landing_from_below": {"height_A": -3.96, "nearest_neighbours_A": {"S": [2.5, 2.53, 2.57], "Ga": [2.83]}, "guest_hirshfeld_moment_muB": 2.97, "guest_bader_charge_e": 0.88, "largest_move_of_a_sheet_atom_A": 0.35, "cell_moment_muB": {"r²SCAN+rVV10": 5.0, "HSE06+rVV10": 5.0, "rev-vdW-DF2": 4.99, "RPBE": 5.0}, "highest_filled_and_lowest_empty_level_from_the_upper_vacuum_eV": {"r²SCAN+rVV10": [-4.76, -4.46], "HSE06+rVV10": [-4.88, -4.34]}}, "deepest_minimum": {"height_A": 0.11, "nearest_neighbours_A": {"Ga": [2.5, 2.5, 2.52, 2.57, 2.57, 2.59], "S": [2.68]}, "guest_hirshfeld_moment_muB": 0.57, "guest_bader_charge_e": 0.8, "sheet_bonds_opened": ["Ga–Ga from 2.47 to 2.97 Å", "Ga–Ga from 2.47 to 2.99 Å", "Ga–Ga from 2.47 to 3.16 Å"], "largest_move_of_a_sheet_atom_A": 0.47, "cell_moment_muB": {"r²SCAN+rVV10": 1.0, "HSE06+rVV10": 1.0, "rev-vdW-DF2": 1.0, "RPBE": 1.0}, "highest_filled_and_lowest_empty_level_from_the_upper_vacuum_eV": {"r²SCAN+rVV10": [-5.24, -4.46], "HSE06+rVV10": [-5.52, -4.38]}}, "top_of_the_path": {"height_A": -3.93, "nearest_neighbours_A": {"S": [2.49, 2.52, 2.54], "Ga": [2.79]}, "guest_hirshfeld_moment_muB": 2.86, "guest_bader_charge_e": 0.93, "largest_move_of_a_sheet_atom_A": 0.36, "cell_moment_muB": {"r²SCAN+rVV10": 3.0, "HSE06+rVV10": 3.0, "rev-vdW-DF2": 3.0, "RPBE": 3.0}, "highest_filled_and_lowest_empty_level_from_the_upper_vacuum_eV": {"r²SCAN+rVV10": [-4.73, -4.52], "HSE06+rVV10": [-4.82, -4.42]}, "energy_of_bending_the_sheet_alone_eV": 0.91}, "path": {"about": "From above to below, in r²SCAN+rVV10, without the finer mesh. Energies count from the landing from above, and the images' include the smearing's entropy.", "steps": [{"minimum_eV": 0.0, "height_A": 2.74, "nearest_neighbours_A": {"Ga": [2.52, 2.52, 2.83], "S": [2.54, 2.54]}}, {"hop": "climbed", "top_eV": 1.06, "images_height_A": [2.74, 3.14, 2.75, 2.04, 1.62, 1.13, 0.93, 0.39, 0.11], "images_eV": [0.0, 0.26, 0.03, 1.06, 0.42, 0.15, 0.46, -0.11, -1.5], "images_cell_moment_muB": [1.0, 1.0, 1.0, 1.0, 1.0, 1.0, 1.0, 1.0, 1.0], "its_dips_relaxed": [{"minimum_eV": 0.0, "height_A": 2.74, "nearest_neighbours_A": {"Ga": [2.52, 2.52, 2.83], "S": [2.54, 2.54]}}, {"minimum_eV": 0.13, "height_A": 1.1, "nearest_neighbours_A": {"Ga": [2.57, 2.57, 2.66, 2.71, 2.98, 2.98], "S": [2.69, 2.69]}}]}, {"minimum_eV": -1.5, "height_A": 0.11, "nearest_neighbours_A": {"Ga": [2.5, 2.5, 2.52, 2.57, 2.57, 2.59], "S": [2.68]}}, {"hop": "climbed", "top_eV": 0.82, "images_height_A": [0.11, -0.16, -0.54, -0.33, -0.55, -1.25, -1.4, -1.51, -1.39], "images_eV": [-1.5, -0.14, 0.14, 0.47, 0.82, 0.48, 0.17, 0.16, -1.32], "images_cell_moment_muB": [1.0, 1.0, 1.0, 1.0, 1.0, 1.0, 1.0, 1.0, 1.0]}, {"minimum_eV": -1.32, "height_A": -1.39, "nearest_neighbours_A": {"S": [2.36, 2.36, 2.38], "Ga": [2.5, 2.77]}}, {"hop": "climbed", "top_eV": 2.5, "images_height_A": [-1.39, -1.79, -2.62, -3.29, -3.93, -3.96], "images_eV": [-1.32, -0.4, 0.32, 0.92, 2.5, 2.49], "images_cell_moment_muB": [1.0, 1.0, 1.0, 3.0, 3.0, 5.0]}, {"minimum_eV": 2.49, "height_A": -3.96, "nearest_neighbours_A": {"S": [2.5, 2.53, 2.57], "Ga": [2.83]}}], "crosses_this_far_from_the_axis_A": 0.1}, "structures": {"about": "Cartesian positions in Å, from r²SCAN+rVV10, of the guest and of 24 of the sheet's atoms about its way.", "cell": [[14.308, 0.0, 0.0], [-7.154, 12.391, 0.0], [0.0, 0.0, 19.0]], "empty": ["Ga -1.56 0.90 1.17", "Ga -1.74 1.00 -1.29", "S 0.00 0.00 -2.47", "Ga -3.56 4.09 1.24", "Ga -3.57 4.12 -1.20", "S -1.74 2.99 2.26", "S -1.79 3.10 -2.29", "Ga 0.00 -1.80 1.17", "Ga 0.00 -2.01 -1.29", "S 1.72 -3.00 2.26", "Ga 1.56 0.90 1.17", "Ga 1.74 1.00 -1.29", "S 3.46 0.01 2.26", "Ga 0.00 4.12 1.22", "Ga 0.00 4.14 -1.22", "S 1.74 2.99 2.26", "S 1.79 3.10 -2.29", "Ga -5.32 1.03 1.24", "S -3.46 0.01 2.26", "S -3.58 0.00 -2.29", "Ga -3.57 -2.06 1.22", "Ga -3.59 -2.07 -1.22", "S -1.72 -3.00 2.26", "S -1.79 -3.10 -2.29"], "landing_from_above": ["Ta 0.00 1.08 2.64", "Ga -1.84 0.83 0.94", "Ga -1.85 1.03 -1.46", "S 0.00 -0.01 -2.40", "Ga -3.57 4.06 1.23", "Ga -3.55 4.12 -1.22", "S -1.64 3.00 2.40", "S -1.79 3.15 -2.39", "Ga 0.00 -1.53 1.54", "Ga 0.00 -1.94 -0.98", "S 1.79 -3.02 2.31", "Ga 1.84 0.83 0.94", "Ga 1.85 1.03 -1.46", "S 3.60 0.01 2.26", "Ga 0.00 4.15 1.22", "Ga 0.00 4.11 -1.24", "S 1.64 3.00 2.40", "S 1.79 3.15 -2.39", "Ga -5.38 1.00 1.18", "S -3.59 0.01 2.26", "S -3.65 -0.05 -2.44", "Ga -3.59 -2.07 1.23", "Ga -3.59 -2.05 -1.22", "S -1.79 -3.02 2.31", "S -1.74 -3.06 -2.17"], "landing_from_below": ["Ta -1.79 1.08 -3.84", "Ga -1.64 0.70 1.42", "Ga -1.80 1.03 -1.01", "S -0.02 0.07 -2.39", "Ga -3.55 4.07 1.25", "Ga -3.63 4.14 -1.20", "S -1.75 2.95 2.26", "S -1.81 3.10 -2.32", "Ga 0.01 -1.47 1.25", "Ga -0.03 -2.00 -1.16", "S 1.72 -2.96 2.25", "Ga 1.72 0.78 1.16", "Ga 1.86 1.09 -1.29", "S 3.61 -0.01 2.29", "Ga 0.00 4.03 1.20", "Ga 0.06 4.13 -1.24", "S 1.76 2.93 2.21", "S 1.82 3.14 -2.39", "Ga -5.36 1.03 1.23", "S -3.65 -0.04 2.36", "S -3.57 0.01 -2.33", "Ga -3.59 -2.09 1.27", "Ga -3.58 -2.10 -1.18", "S -1.72 -2.98 2.26", "S -1.78 -3.07 -2.27"], "deepest_minimum": ["Ta 0.10 0.04 -0.05", "Ga -1.67 0.93 1.49", "Ga -1.82 0.98 -1.47", "S 0.04 0.02 -2.73", "Ga -3.57 4.12 1.24", "Ga -3.58 4.13 -1.20", "S -1.80 3.11 2.35", "S -1.81 3.14 -2.34", "Ga -0.04 -1.92 1.50", "Ga -0.07 -2.09 -1.48", "S 1.79 -3.12 2.36", "Ga 1.74 1.01 1.59", "Ga 1.90 1.11 -1.57", "S 3.65 0.00 2.43", "Ga 0.01 4.07 1.25", "Ga 0.01 4.07 -1.21", "S 1.82 3.17 2.44", "S 1.82 3.22 -2.45", "Ga -5.34 1.04 1.23", "S -3.61 -0.01 2.37", "S -3.66 -0.03 -2.40", "Ga -3.54 -2.04 1.23", "Ga -3.56 -2.06 -1.23", "S -1.82 -3.13 2.39", "S -1.87 -3.16 -2.42"], "top_of_the_path": ["Ta -1.81 1.05 -3.81", "Ga -1.64 0.71 1.43", "Ga -1.81 1.05 -1.02", "S -0.01 0.07 -2.40", "Ga -3.55 4.07 1.24", "Ga -3.62 4.14 -1.20", "S -1.75 2.95 2.27", "S -1.81 3.13 -2.37", "Ga 0.02 -1.46 1.25", "Ga -0.03 -2.00 -1.16", "S 1.73 -2.96 2.26", "Ga 1.72 0.76 1.17", "Ga 1.85 1.08 -1.29", "S 3.62 -0.02 2.30", "Ga 0.00 4.02 1.20", "Ga 0.05 4.12 -1.25", "S 1.76 2.92 2.21", "S 1.82 3.14 -2.38", "Ga -5.36 1.03 1.22", "S -3.65 -0.04 2.35", "S -3.60 0.00 -2.34", "Ga -3.59 -2.08 1.27", "Ga -3.58 -2.10 -1.18", "S -1.72 -2.97 2.25", "S -1.78 -3.07 -2.27"]}, "notes_on_the_results": {"doubts": ["The top is a crossing of two electronic states, and not a smooth saddle. Other functionals would put that crossing elsewhere, so their single points there are probably too low."]}, "run_times": ["relaxation with r²SCAN+rVV10 in our DFT code (4 atoms): 8 s on 8 vCPUs (AMD EPYC).", "starting structures, relaxed by the learned potential PET-MAD-S 1.6 (63 atoms): 28 s on 4 vCPUs (AMD EPYC).", "r²SCAN+rVV10 relaxations in our DFT code, with searches for lower electronic states, 38 runs (63 to 64 atoms): 27 to 737 s each on 16 vCPUs (AMD EPYC, AMD EPYC 9755, Intel Xeon).", "a search for resting places and paths, by the learned potential PET-MAD-S 1.6 (64 atoms): 1,722 s on 8 vCPUs (Intel Xeon).", "r²SCAN+rVV10 climbing elastic band in our DFT code, with a search for lower electronic states at its top, 9 runs (64 atoms): 572 to 2,615 s each on 16 vCPUs (AMD EPYC, Intel Xeon).", "single points in our DFT code, with searches for lower electronic states, by r²SCAN+rVV10, rev-vdW-DF2, RPBE, 6 runs (1 to 64 atoms): 34 to 952 s each on 16 vCPUs (AMD EPYC, Intel Xeon).", "HSE06+rVV10 single point in our DFT code, started from r²SCAN+rVV10's, with searches for lower electronic states, 4 runs (64 atoms): 20 to 28 s each on one H100.", "single points in our DFT code, with searches for lower electronic states, by r²SCAN+rVV10 (63 atoms): 19 s on 16 vCPUs (AMD EPYC).", "HSE06+rVV10 single point in our DFT code, started from r²SCAN+rVV10's, with searches for lower electronic states, 2 runs (1 to 63 atoms): 14 to 15 s each on one H200.", "r²SCAN+rVV10 relaxation of the solid metal in our DFT code (1 atoms): 15 s on 8 vCPUs (AMD EPYC)."]}